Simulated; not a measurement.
{"formula": "CaRhGe", "space_group": "P4/nmm", "property": "optical response and colour of a metal", "method": {"name": "r²SCAN", "program": "dft", "known_error": "In our tests on 21 metals, its reflectance near 633 nm missed the measured one by 4 percentage points in the median, but by 19 to 28 in copper, TiN and AuAl₂, and in an earlier test by 38 in VN."}, "notes": ["The spectrum is that of independent particles, without local fields or spin–orbit coupling. The free electrons' damping isn't calculated, but taken as 0.1 eV. The transitions between bands are smeared by 0.1 eV, and their lifetimes, which would smooth peaks and dips, are left out.", "A reflectance is a flat surface's at normal incidence, and the colour is that of its mirror reflection in daylight. They and ε are means over polarisations. The film is free-standing and has that mean ε, and the sunlight is AM1.5G. The sphere is far smaller than the wavelength, and a value for a range is a mean over photon energy. The dip is the lowest clear local minimum from 390 to 750 nm, and its place is only rough.", "The lowest plasmon is taken as the first energy at which ε₁ rises through zero with an ε₂ under 2, or under 5 if that zero is sharp. The strongest peak of energy loss can lie far higher. Over 8 eV ε₁ often grazes zero, so the plasmon can be many eV wide, and another zero could have counted. Its energy hasn't been tested against measurement."], "structure": {"origin_choice": 2, "cell": {"a": 4.186, "c": 6.908}, "sites": [["Ca", "2c", 0.25, 0.25, 0.3234], ["Rh", "2a", 0.75, 0.25, 0], ["Ge", "2c", 0.25, 0.25, 0.8013]], "relaxed_in": "r²SCAN", "starting_structure": "a calculated one from the Open Quantum Materials Database"}, "values": {"unscreened_plasma_energy_of_free_electrons_eV": 3.69, "least_unscreened_plasma_energy_over_polarisations_eV": 3.55, "polarisation_of_plasmon_and_onset": "none, as they are those of the mean ε", "lowest_plasmon_eV": 14.21, "interband_onset_eV": null, "reflectance_percent": {"450 nm": 38, "550 nm": 50, "633 nm": 48, "650 nm": 48}, "permittivity_at_633_nm": {"ε1": 4.8, "ε2": 16}, "dip_in_reflectance": {"wavelength_nm": 420, "reflectance_percent": 37}, "interband_ε2": {"0.5 eV": 15, "0.75 eV": 17, "1 eV": 23, "1.25 eV": 20, "1.5 eV": 16, "2 eV": 17, "3 eV": 11, "5 eV": 6.4}, "colour_CIELAB": {"L*": 76, "a*": -7, "b*": 11, "C*": 13}, "sunlight_absorbed_by_an_opaque_piece_percent": 50, "daylight_through_a_10_nm_film_percent": 28, "width_of_hyperbolic_range_eV": 0.0, "absorption_of_a_small_sphere_in_water_um2_per_um3": {"400 to 700 nm": 19, "700 to 1350 nm": 7.0}, "mean_interband_ε2_from_800_to_2500_nm": 19}, "ground_state": {"method": "r²SCAN", "program": "dft", "energy_above_hull_meV_per_atom": 13, "magnetic_order": "none"}, "notes_on_the_results": {"notes": ["The free electrons' plasma energy is 3.69 eV (3.8 across c and 3.5 along c). The mean ε₁ first rises through zero at 0.75 eV, but with an ε₂ of 20 that is too damped to count as a plasmon. The lowest zero that is sharp, or has little loss, is the plasmon at 14.21 eV.", "Up to 8 eV, the mean ε₂ of the transitions between bands has local peaks of 25 at 1.1 eV, 17 at 2.1 eV and 6.9 at 4.8 eV. It is already over 1 at 0.3 eV, the lowest energy that is looked at, so no onset is given. A clear window, in which it stays under 1 just above the plasmon, is looked for only where the plasmon lies under 5 eV.", "At 633 nm, by axis, ε is 8.0 + 20i across c and −1.7 + 9.4i along c. Depending on the polarisation, it reflects 49% across c and 45% along c, a contrast of 3 points by the unrounded values.", "Between 0.5 and 5 eV, a small sphere of it in water absorbs with its most prominent peak at 4.36 eV, where its cross-section for each volume is 69 μm² per μm³ and ε is −1.3 + 4.2i for the polarisation that absorbs most. The sphere's plasmon needs ε₁ near −3.5 and a small ε₂.", "From 3.09 eV to 4.63 eV, ε₁ is negative for one polarisation and positive for another, and that is the widest of several such stretches. But to count as hyperbolic it has to be larger in size than ε₂ in both, and no such range is 0.05 eV wide. Within that stretch it comes nearest at 3.70 eV, where ε is −4.5 + 6.0i across c and 4.8 + 6.4i along c."]}, "run_times": {"this_property": ["r²SCAN single point with independent-particle optics (6 atoms, 512 k-points, 98 bands, k·p interpolation between the k-points): 66 s on 4 vCPUs (AMD EPYC)."]}}